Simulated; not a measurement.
{"formula": "RbLiNpSe3", "space_group": "Cmcm", "property": "relaxed structure and formation energy", "method": {"name": "r²SCAN+rVV10", "program": "dft", "known_error": "On compounds of Pa to Cm in our tests, with or without rVV10, it missed over 50 measured formation enthalpies by 0.07 to 0.08 eV per atom and 147 volumes by 2.2% on average."}, "notes": ["A learned potential took the relaxation's first steps, and DFT finished it. No distortion of lower symmetry was looked for, except any that an order of spins or orbitals brings, so the crystal may be unstable against one.", "The values with spin–orbit coupling rest on a further run, with no atom moved and the spins started along c. All the others leave it out. With Pa to Cm we haven't tested the coupling's effect on the formation energy against measurement, and it can differ much between functionals and between programs.", "The hull is built from a list of measured and predicted phases of these elements, in the same method. Most of those were relaxed by a learned potential and then loosely by DFT, which in a few left the potential's cell as it was.", "In our tests the cohesive energies of Th to Cm missed by up to 1 eV per atom.", "A label such as Se1 counts that element's sites, in the structure's order.", "The formation energy is relative to bcc Rb, bcc Li, α-Np and trigonal Se.", "Our list of phases has no other structure of this formula, so none was compared.", "A partly filled 5f shell has several states in r²SCAN, and a calculation can end in one that is up to 0.1 eV per atom above the lowest, with another gap and another ranking of the magnetic orders.", "The moments on neptunium are the spins alone, without the orbital moment, which opposes the spin and is usually as large or larger. The real moments on neptunium, and their order, may be quite different, or they may vanish.", "Neptunium has no stable isotope, so this crystal is radioactive.", "With spin–orbit coupling a gap in r²SCAN+rVV10 is usually too narrow, so it needn't be nearer the real one than the gap without.", "r²SCAN+rVV10 can choose the wrong magnetic order, or give one to a crystal that really has none."], "caution": "Some of these results are doubtful; see the notes after them.", "values": {"formation_energy_eV_per_atom": -1.605, "energy_above_hull_meV_per_atom": 0, "cohesive_energy_eV_per_atom": 4.18, "band_gap_eV": 0.85, "gap_is_direct": true, "least_direct_gap_eV": 0.85, "density_g_per_cm3": 5.61, "volume_Å3_per_atom": 27.93, "magnetic_order": "antiferromagnetic", "kind_of_order_is_decided_in_this_method": false, "net_moment_μB_per_formula_unit": 0.0, "formation_energy_with_spin_orbit_eV_per_atom": -1.6, "band_gap_with_spin_orbit_eV": 0.71, "dimensions_of_bonding": 3, "is_polar": false, "nearest_neighbours_Å": {"Li–Se": 2.51, "Np–Se": 2.84, "Rb–Se": 3.44}, "neighbours": {"Rb": "8 Se (2 at 3.44, 4 at 3.61 and 2 at 3.68 Å)", "Li": "4 Se at 2.51 Å [LiSe₄ tetrahedron, angles 105 to 121°]", "Np": "6 Se at 2.84 Å [NpSe₆ octahedron, angles 84 to 96°]", "Se1": "2 Li at 2.51 Å (115° apart), 2 Np at 2.84 Å and 2 Rb at 3.44 Å", "Se2": "1 Li at 2.51 Å, 2 Np at 2.84 Å and 3 Rb (2 at 3.61 and 1 at 3.68 Å)"}, "shortest_distances_of_other_pairs_Å": {"Li–Np": 3.5, "Rb–Li": 3.83}, "lowest_mixture_of_other_formulas": [{"formula": "Rb2Li2NpSe4", "space_group": "C2/m", "share_of_atoms": 0.75, "formation_energy_eV_per_atom": -1.572, "structure_is_from": "Alexandria"}, {"formula": "NpSe2", "space_group": "Pbcm", "share_of_atoms": 0.25, "formation_energy_eV_per_atom": -1.643, "structure_is_by_analogy": true}], "energy_above_that_mixture_meV_per_atom": -15}, "structure": {"cell": {"a": 4.231, "b": 14.527, "c": 10.908}, "sites": [["Rb", "4c", 0, 0.2592, 0.25], ["Li", "4c", 0, 0.5392, 0.25], ["Np", "4a", 0, 0, 0], ["Se", "4c", 0, 0.9458, 0.25], ["Se", "8f", 0, 0.3754, 0.5502]], "relaxed_in": "r²SCAN+rVV10", "before_relaxation": {"source": "a calculated one from the Open Quantum Materials Database", "space_group": "Cmcm", "cell": {"a": 4.252, "b": 14.938, "c": 10.904}, "sites": [["Rb", "4c", 0, 0.2612, 0.25], ["Li", "4c", 0, 0.5389, 0.25], ["Np", "4a", 0, 0, 0], ["Se", "4c", 0, 0.9468, 0.25], ["Se", "8f", 0, 0.3786, 0.5475]]}}, "notes_on_the_results": {"notes": ["Through its 4 Se, Li shares edges with 4 Np, and corners with 2 Li (Li–Se–Li 115°). Through its 6 Se, Np shares edges with 4 Li and 2 Np, and corners with 2 Np (Np–Se–Np 148°). That count leaves out Rb.", "The relaxed crystal is itself among the listed phases, one from OQMD.", "The magnetic order is undecided, since the lowest states are too close to rank with confidence.", "Its gap is called direct or indirect in the zone of the magnetic cell, which is twice as large as the crystal's primitive cell and folds its bands. r²SCAN puts the filled 5f levels of neptunium too high and the empty ones too low, so the real gap may be much wider than r²SCAN's.", "Its band edges weren't searched for again with spin–orbit coupling, so its gap with that may be too wide.", "A run with spin–orbit coupling can settle in several states, so it was started both afresh and from the saved density of a run without the coupling. The start from the density gives the values with the coupling, since it ended 104 meV per Np atom below the fresh start, which had a gap of 0.56 eV. These starts can't rule out a still lower state. Each run that read the density was on the DFT code, and its time includes a repeat of the run that saved it."]}, "run_times": {"relaxation_and_ground_state": ["The learned potential PET-OMat, first guess at the structure, which DFT may not use (12 atoms): 7 s on 4 vCPUs (AMD EPYC).", "r²SCAN+rVV10 single point (12 atoms, 48 k-points, spin-polarised): 8.4 min on 4 vCPUs (Intel Xeon).", "r²SCAN+rVV10 single point, 15 runs (spin-polarised): from 51 s to 6.4 min (both of those: 24 atoms, 40 k-points, light settings) on 16 vCPUs, summing to 50 min.", "r²SCAN+rVV10 single point, 4 runs (48 atoms, 36 k-points, spin-polarised): from 11 min to 28 min (light settings) on 32 vCPUs, summing to 75 min.", "r²SCAN+rVV10 relaxation, 2 runs (spin-polarised): 5.2 min (12 atoms, 81 k-points, 8 steps) and 11 min (48 atoms, 12 k-points, 4 steps) on 16 vCPUs (Intel Xeon).", "r²SCAN+rVV10 relaxation (48 atoms, 12 k-points, spin-polarised, 4 steps): 20 min on 32 vCPUs (Intel Xeon).", "r²SCAN+rVV10 single point with band energies, 4 runs (24 atoms, spin-polarised): from 4.0 min (20 k-points, bands at 12 k-points) to 13 min (56 k-points, bands at 15 k-points) on 16 vCPUs, summing to 34 min.", "r²SCAN+rVV10+SOC single point with band energies, 2 runs (24 atoms, 20 k-points, bands at 12 k-points): 13 to 24 min each on 16 vCPUs (Intel Xeon).", "Together these used 88 vCPU-hours."]}}